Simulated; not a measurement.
{"formula": "BaLaAgSe3", "space_group": "Cmcm", "property": "Seebeck coefficient against doping and temperature", "of": {"carriers": "holes"}, "method": {"name": "Boltzmann equation at a constant relaxation time, on HSE06's bands with spin–orbit coupling, as our own script fitted them to its levels and r²SCAN's", "program": "The DFT code and BoltzTraP2 26.3.1", "known_error": "In our only tests with gaps over 1 eV in r²SCAN, on three oxides and TiCoSb, whose gaps reach 2.2 eV, it fell short of all 14 measured coefficients, typically by a third. Our checks add no k-points between the lines that a note describes, so a value can occasionally be off by several times what they show, above all where many bands cross near an edge, as in a supercell."}, "notes": ["Each mass is that of one parabolic band with as many holes and the same conductivity or Seebeck coefficient.", "The values without an axis are for grains of all orientations side by side.", "While one sign of carrier conducts, the coefficient depends on how the relaxation time changes with energy, and not on its length. The second set of values has scattering in proportion to the density of states, which in doped crystals missed measurements by more, nearly always falling short, and sometimes had the wrong sign.", "The highest power factor is sought among the dopings of 10¹⁷ to 10²¹ per cm³ that give the coefficient the carriers' own sign, and leave the Fermi level within 0.5 eV of the gap.", "Doping only moves the Fermi level in the static crystal's bands, which is crude at 10²¹ per cm³. Phonon drag and polarons are left out, and whether the crystal can be so doped or so heated isn't calculated.", "The remaining notes are on the crystal's structure and ground state.", "r²SCAN+rVV10 puts Cu's and Ag's filled d levels too high, so such a compound's gap is typically 0.6 to 1.1 eV too narrow, and can close."], "structure": {"cell": {"a": 4.375, "b": 14.167, "c": 11.079}, "sites": [["Ag", "4c", 0, 0.4714, 0.25], ["Ba", "4c", 0, 0.7497, 0.25], ["La", "4a", 0, 0, 0], ["Se", "4c", 0, 0.0813, 0.25], ["Se", "8f", 0, 0.3591, 0.0605]], "relaxed_in": "r²SCAN+rVV10", "starting_structure": "a calculated one from the Alexandria database"}, "values": {"net_doping_per_cm3": [1e+18, 1e+19, 1e+20, 1e+21], "seebeck_coefficient_microvolt_per_K": {"300 K": [482, 288, 126, 37], "600 K": [592, 395, 210, 77], "900 K": [658, 460, 268, 112]}, "seebeck_coefficient_with_scattering_by_density_of_states_microvolt_per_K": {"300 K": [414, 220, 65, 6], "600 K": [513, 316, 135, 19], "900 K": [575, 378, 188, 39]}, "seebeck_coefficient_by_axis_microvolt_per_K": {"a": {"300 K": [464, 270, 119, 41], "600 K": [585, 389, 209, 82], "900 K": [658, 461, 271, 117]}, "b": {"300 K": [493, 299, 131, 42], "600 K": [601, 404, 218, 81], "900 K": [665, 467, 275, 113]}, "c": {"300 K": [499, 304, 129, 23], "600 K": [591, 393, 203, 60], "900 K": [648, 450, 256, 101]}}, "conductivity_over_relaxation_time_1e18_per_ohm_m_s": {"300 K": [0.037, 0.36, 3.3, 21], "600 K": [0.03, 0.3, 2.8, 20], "900 K": [0.025, 0.25, 2.4, 18]}, "conductivity_over_relaxation_time_by_axis_1e18_per_ohm_m_s": {"a": {"300 K": [0.049, 0.47, 3.8, 26], "600 K": [0.037, 0.36, 3.3, 24], "900 K": [0.03, 0.3, 2.8, 22]}, "b": {"300 K": [0.033, 0.33, 3.2, 23], "600 K": [0.03, 0.3, 2.9, 22], "900 K": [0.026, 0.26, 2.5, 20]}, "c": {"300 K": [0.028, 0.28, 2.8, 15], "600 K": [0.025, 0.25, 2.4, 14], "900 K": [0.02, 0.2, 1.9, 13]}}, "fermi_level_below_the_valence_band_top_eV": {"300 K": [-0.08, -0.02, 0.07, 0.27], "600 K": [-0.22, -0.1, 0.03, 0.25], "900 K": [-0.4, -0.22, -0.03, 0.22]}, "conductivity_mass_in_electron_masses": {"300 K": [0.77, 0.77, 0.86, 1.3], "600 K": [0.92, 0.93, 0.99, 1.4], "900 K": [1.1, 1.1, 1.2, 1.6]}, "seebeck_mass_in_electron_masses": {"300 K": [0.91, 0.92, 1.0, 1.2], "600 K": [1.1, 1.1, 1.1, 1.3], "900 K": [1.2, 1.2, 1.2, 1.4]}, "highest_power_factor_over_relaxation_time_1e10_W_per_m_K2_s": {"300 K": 5.2, "600 K": 14, "900 K": 24}, "doping_at_that_power_factor_per_cm3": {"300 K": 1e+20, "600 K": 3e+20, "900 K": 5e+20}, "seebeck_coefficient_at_that_power_factor_microvolt_per_K": {"300 K": 114, "600 K": 139, "900 K": 150}, "gap_of_these_bands_eV": 2.15}, "ground_state": {"method": "r²SCAN+rVV10", "program": "dft", "energy_above_hull_meV_per_atom": 0, "magnetic_order": "none"}, "notes_on_the_results": {"notes": ["The bands are r²SCAN's, corrected by a fit to HSE06's own levels at 36 k-points. Near the edges the fit misses a point that is left out of it by about 5 meV, on average.", "The bands have a gap of 2.15 eV, against a gap of 1.81 eV in r²SCAN with spin–orbit coupling. HSE06 places f bands only roughly, so these results would be unreliable if the narrow f bands of La lay near a band edge, which this calculation doesn't tell.", "Within 0.3 eV of their top, the valence bands have maxima at Γ (one valley) and at Γ (one valley, 0.04 eV lower).", "The sums count the calculated bands' states within 1.2 eV of the band edges, with BoltzTraP2's limit on the Fermi function's argument (fd._FD_XMAX) set to 60. For the second set, our script finds the mean squared velocity at each energy in bins of 0.005 meV, on up to eight randomly shifted k-meshes.", "BoltzTraP2 interpolated the bands from 522 k-points that symmetry leaves distinct, and misses further points near the edges by about 2 meV. The crystal's lattice planes lie up to 11.1 Å apart, so each k-point near a band edge was put on a line of 16 across the zone, at right angles to those planes. As a check, the sums were repeated with lines of half as many, and with a Fourier series that is smoother from one line to the next, each time with other random shifts. That changes the given tables of Seebeck coefficients and conductivities by 2% or less, with a coefficient's size taken as at least 86 μV/K and at most 500."]}, "run_times": {"this_property": ["r²SCAN single point, 2 runs (12 atoms): 9 s (24 k-points) and 11 s (108 k-points) on 4 vCPUs (AMD EPYC).", "r²SCAN single point with band energies, 3 runs (12 atoms, 24 k-points): from 7 s (bands at 8 k-points) to 17 s (bands at 53 k-points) on 4 vCPUs (AMD EPYC), summing to 35 s.", "r²SCAN+SOC single point with band energies, 6 runs (12 atoms, 24 k-points): from 13 s (bands at 12 k-points) to 45 s (bands at 47 k-points) on 16 vCPUs, summing to 3.0 min.", "Gaussian-process model of a hybrid's correction to the bands, 3 runs: 1 s each on 4 vCPUs (Intel Xeon), summing to 3 s.", "HSE06+SOC single point with band energies, 3 runs (12 atoms, 12 k-points, light settings): from 71 s to 1.7 min (both of those: bands at 9 k-points) on 32 vCPUs (AMD EPYC), summing to 4.5 min.", "r²SCAN+SOC single point with band energies, 5 runs (12 atoms, 24 k-points): from 1.9 min to 5.5 min (both of those: bands at 80 k-points) on 16 vCPUs (Intel Xeon), summing to 16 min.", "BoltzTraP2, band interpolation and Boltzmann transport, 3 runs (12 atoms, 11 bands): from 9 s (278 irreducible k-points) to 13 s (522 irreducible k-points) on 4 vCPUs (Intel Xeon), summing to 33 s.", "BoltzTraP2, band interpolation and search for valleys (12 atoms, 11 bands, 127 irreducible k-points): 2 s on 4 vCPUs (Intel Xeon).", "Together these used 7.6 vCPU-hours."]}}